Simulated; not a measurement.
{"material": "amorphous Si₆₉P₂₁Al₁₀ oxide", "nominal_atomic_percent": {"Al": 3.27, "O": 67.27, "P": 6.87, "Si": 22.59}, "how_its_cells_were_made": "The learned potential PET-MAD-S 1.6 cooled 6 melts of about 99 atoms (starting temperature 4100 to 4500 K) at 89 to 99 K/ps, with its pressure corrected to DFT's, to 45% of their starting temperature, and then to 300 K in a few ps. VASP, in r²SCAN+rVV10 without spin, then relaxed each glass's atoms and volume at 0 K. Springs kept the hot anions from pairing. So fast a quench leaves more disorder than a real glass has, and the composition may really crystallise or unmix.", "cell": "Number 2 of 6. One cell's values scatter about the glass's.", "atoms_in_the_cell": {"Al": 3, "O": 66, "P": 7, "Si": 22}, "structure": {"method": "A learned potential's quench, last relaxed in r²SCAN+rVV10 by our DFT code.", "cubic_cell_side_angstrom": 11.264, "positions_angstrom": {"Al": [[9.91, 6.7, 0.44], [2.67, 5.32, 9.14], [9.58, 10.1, 4.46]], "O": [[8.56, 3.17, 0.15], [4.91, 8.76, 6.1], [5.95, 11.18, 9.05], [11.21, 10.25, 9.0], [5.22, 7.62, 3.78], [11.25, 3.47, 6.44], [3.1, 10.6, 5.57], [6.85, 4.83, 10.67], [8.3, 6.26, 3.76], [1.74, 4.22, 8.12], [4.45, 4.12, 7.14], [10.63, 2.47, 3.56], [2.61, 7.93, 5.35], [8.14, 6.84, 0.47], [11.05, 5.67, 7.78], [8.98, 1.74, 5.55], [6.05, 0.16, 2.42], [2.8, 9.13, 7.71], [1.68, 6.12, 10.27], [1.49, 5.47, 5.93], [4.76, 11.18, 0.14], [10.52, 7.2, 1.97], [4.08, 4.78, 10.07], [9.93, 8.02, 8.35], [8.36, 10.3, 1.69], [11.01, 2.91, 0.64], [3.11, 1.89, 6.37], [1.12, 0.18, 6.97], [2.85, 11.09, 9.45], [4.54, 9.12, 9.72], [2.05, 8.77, 10.27], [0.72, 9.11, 2.94], [7.76, 0.55, 7.35], [3.53, 2.28, 8.92], [6.94, 5.16, 1.91], [11.02, 7.83, 10.67], [10.11, 5.13, 10.96], [9.1, 6.56, 6.28], [7.1, 7.91, 5.47], [6.78, 9.59, 10.97], [10.6, 11.21, 3.61], [0.22, 7.7, 6.21], [9.49, 4.6, 1.94], [8.2, 0.61, 10.91], [2.51, 1.82, 0.01], [3.84, 1.49, 2.01], [5.53, 1.82, 7.27], [5.64, 6.62, 0.11], [7.89, 10.52, 4.22], [10.07, 1.16, 7.81], [6.17, 2.07, 0.6], [1.6, 7.38, 1.31], [9.66, 10.64, 6.19], [3.4, 6.38, 7.94], [7.1, 2.29, 9.35], [9.55, 8.4, 4.46], [9.25, 9.51, 10.52], [8.23, 3.69, 4.0], [5.87, 5.95, 8.53], [1.47, 1.19, 4.57], [5.28, 6.29, 5.95], [1.32, 1.16, 2.07], [0.92, 1.48, 9.25], [2.34, 3.52, 1.93], [8.27, 1.44, 2.88], [0.95, 6.71, 3.7]], "P": [[9.92, 3.86, 0.56], [6.95, 5.9, 0.56], [0.61, 7.72, 2.53], [2.45, 2.13, 1.54], [0.72, 4.59, 7.03], [5.59, 7.65, 5.19], [9.13, 0.7, 6.67]], "Si": [[5.5, 10.26, 10.3], [7.61, 11.21, 2.83], [1.33, 6.96, 5.28], [8.25, 4.9, 2.95], [2.21, 0.66, 5.86], [0.36, 1.15, 3.42], [3.31, 9.12, 6.18], [5.46, 5.52, 10.03], [2.46, 1.37, 9.74], [8.16, 10.32, 0.1], [7.5, 2.07, 10.91], [9.09, 2.3, 3.97], [10.39, 8.98, 9.56], [5.2, 0.94, 1.31], [4.11, 2.57, 7.42], [6.57, 1.18, 8.29], [3.04, 9.51, 9.25], [4.72, 5.71, 7.35], [8.53, 7.32, 4.96], [10.37, 7.0, 7.16], [1.41, 7.48, 10.97], [0.22, 0.43, 8.26]]}}, "density": {"method": "The volume that VASP's r²SCAN+rVV10 gave after the learned potential's quench.", "known_error": "It was 4% from the measured density (root mean square) in 45 oxide glasses and dense films.", "g_per_cm3": 2.29}, "thermal_conductivity": {"method": "Calculated by the harmonic theory of Allen and Feldman, in r²SCAN+rVV10 without spin, by our plane-wave PAW DFT code. That relaxed the cell's atoms again at its volume, to 0.003 eV/Å, and found its force constants by perturbation theory, at 500 eV and Γ. They were interpolated to 4×4×4 wavevectors, with the long-ranged forces of the Born charges. A mode's diffusivity sums its couplings to the others by the heat flux, and we gave that sum's delta function a Gaussian's standard deviation of 1.5 meV, which is four spacings of the lower half of the modes. The modes have Bose–Einstein statistics, and the structure is frozen at every temperature. Anharmonicity, the long free paths of sound waves, any electrons' heat and a film's interfaces are left out.", "known_error": "It usually reads low, and it failed its check on films. For about 55 bulk oxide glasses at room temperature, it gave a median 0.8 of the measured value, and 0.65 to 1.1 for eight in ten. About a quarter of those were measured as diffusivities, which we multiplied by our own heat capacities. For 19 oxide and nitride films the median was 0.8 too, but that range was 0.5 to 1.6, and it predicted the changes between one laboratory's films no better than assuming none. In–Zn and In–Ga–Zn oxides read 0.45 to 0.75, and no oxide of Hf or Zr could be checked. Other temperatures are nearly unchecked, and the cold values can be much lower still, as Si₃N₄'s was at 100 K.", "at_300_k_w_per_m_k": 0.833, "along_x_y_and_z_at_300_k_w_per_m_k": [0.957, 0.601, 0.942], "by_temperature_w_per_m_k": {"100 K": 0.423, "150 K": 0.582, "200 K": 0.692, "250 K": 0.772, "300 K": 0.833, "400 K": 0.919, "500 K": 0.974, "600 K": 1.01}}, "dielectric_response": {"method": "Perturbation theory in r²SCAN+rVV10 by our DFT code, on a shifted 2×2×2 mesh, with the ions' part from the harmonic modes at Γ. One soft mode can dominate that part in a cell.", "known_error": "These weren't themselves checked against measurements. In 356 oxide cells both constants were a median 2% above those of a method in VASP, whose static constant erred by about 25% against measured oxides. That one was 1.6 to 1.8 times too high for five of nine films with much La or Zr, and only 0.4 to 0.6 of the four highest measured constants, those of Nb₂O₅, SrTa₂O₆, LaLuO₃ and a bismuth borate.", "electronic_dielectric_constant": 2.19, "static_dielectric_constant": 4.2, "mean_born_charges_e": {"Al": 2.7, "O": -1.57, "P": 3.41, "Si": 3.25}}, "run_times": ["r²SCAN+rVV10 relaxation, perturbation theory with a field and Allen–Feldman sums in our DFT code (98 atoms): 414 s on 16 vCPUs (AMD EPYC)."]}